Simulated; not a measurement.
{"series": "Exchange of hydroxide, oxide or water for C₂H₄O₂, to give M(IV) with 2 × acetate, at a net charge of 0", "what_changes": "the element M", "about": "These values are gathered from the members' own records, and the series may have further members that aren't given here. A pair of members is compared in the methods that have both. The methods disagree on it if two put it in opposite orders, each by more than any stated margin, and it's otherwise too close to tell if one is within that margin. Signs are counted likewise. A percentage is null where the mean size is within the margin. Agreement between methods doesn't show that they're right.", "quantities": [{"quantity": "log₁₀ K of exchange, with 12 outer waters", "methods_and_checks": ["Single points in def2-TZVPD and SMD water, with any CCSD(T) in a local approximation (DLPNO) and near its basis limit, on B3LYP-D4's structures and vibrations of the lowest forms that a learned potential proposed, at 25 °C. Any CCSD(T) has ωB97M-V's outer waters. All methods share their arrangements, which scatter by about 6 kJ/mol a solute, so small differences between members may be chance. We found too few measured constants of this sort to check it. As a rough guide, this is the check of our binding constants. Against 553 binding constants that were measured, or follow from measured constants, ωB97M-V's values with 12 outer waters were 2.5 powers of ten off on average (50% of their mean size), with a mean error of +1.8.", {"for": ["Ti"], "about": "The local approximation can err more for a metal's oxo ions than for other species. On seven such reactions it was within 0.04 eV of canonical CCSD(T) for four, and off by 1.0, 2.2 and 2.3 powers of ten for the rest, the last being for HMnO₄'s pKa with no outer waters, which it puts at −2.0 against the canonical −4.3 (about 50% off)."}], "members": [{"member": "Si", "note": "[Si(C₂H₃O₂)(OH)₃] + C₂H₄O₂ ⇌ [Si(C₂H₃O₂)₂(OH)₂(H₂O)].", "ωB97M-V": -8.2, "PBE0-D3(BJ)": -10.2, "r²SCAN-D4": -9.1}, {"member": "Ti", "note": "[Ti(C₂H₃O₂)(OH)₃(H₂O)] + C₂H₄O₂ ⇌ [TiO(C₂H₃O₂)₂(H₂O)₂] + H₂O.", "ωB97M-V": 3.5, "PBE0-D3(BJ)": 1.0, "r²SCAN-D4": 1.6}, {"member": "Ge", "note": "[Ge(C₂H₃O₂)(OH)₃(H₂O)] + C₂H₄O₂ ⇌ [Ge(C₂H₃O₂)(C₂H₄O₂)(OH)₃] + H₂O.", "ωB97M-V": -1.3, "PBE0-D3(BJ)": -2.8, "r²SCAN-D4": -3.0, "CCSD(T)": -1.8}, {"member": "Zr", "note": "[Zr(C₂H₃O₂)(OH)₃(H₂O)₂] + C₂H₄O₂ ⇌ [Zr(C₂H₃O₂)₂(OH)₂(H₂O)] + 2 H₂O.", "ωB97M-V": 2.7, "PBE0-D3(BJ)": 1.6, "r²SCAN-D4": 1.9, "CCSD(T)": 3.7}, {"member": "Sn", "note": "[Sn(C₂H₃O₂)(OH)₃(H₂O)₂] + C₂H₄O₂ ⇌ [Sn(C₂H₃O₂)₂(OH)₂(H₂O)₂] + H₂O.", "ωB97M-V": 0.6, "PBE0-D3(BJ)": 0.3, "r²SCAN-D4": 0.0, "CCSD(T)": 0.2}, {"member": "Hf", "note": "[Hf(C₂H₃O₂)(OH)₃(H₂O)₃] + C₂H₄O₂ ⇌ [Hf(C₂H₃O₂)₂(OH)₂(H₂O)₂] + 2 H₂O.", "ωB97M-V": 3.5, "PBE0-D3(BJ)": 3.9, "r²SCAN-D4": 2.6}]}, {"quantity": "log₁₀ K of exchange, with no outer waters", "methods_and_checks": ["Single points in def2-TZVPD and SMD water, with any CCSD(T) in a local approximation (DLPNO) and near its basis limit, on B3LYP-D4's structures and vibrations of the lowest forms that a learned potential proposed, at 25 °C. Each species' form was chosen by ωB97M-V, allowing for outer waters, and so needn't be its lowest without them, or in another method. We found too few measured constants of this sort to check it. As a rough guide, this is the check of our binding constants. Against 553 binding constants that were measured, or follow from measured constants, ωB97M-V's values with no outer waters were 9.3 powers of ten off on average (185% of their mean size), with a mean error of +9.3.", {"for": ["Ti"], "about": "The local approximation can err more for a metal's oxo ions than for other species. On seven such reactions it was within 0.04 eV of canonical CCSD(T) for four, and off by 1.0, 2.2 and 2.3 powers of ten for the rest, the last being for HMnO₄'s pKa with no outer waters, which it puts at −2.0 against the canonical −4.3 (about 50% off)."}], "members": [{"member": "Si", "note": "[Si(C₂H₃O₂)(OH)₃] + C₂H₄O₂ ⇌ [Si(C₂H₃O₂)₂(OH)₂] + H₂O.", "ωB97M-V": -4.8, "PBE0-D3(BJ)": -5.1, "r²SCAN-D4": -5.1, "LC-ωPBE-D3(BJ)": -5.0, "CCSD(T)": -4.7}, {"member": "Ti", "note": "[Ti(C₂H₃O₂)(OH)₃(H₂O)] + C₂H₄O₂ ⇌ [TiO(C₂H₃O₂)₂(H₂O)₂] + H₂O.", "ωB97M-V": 1.7, "PBE0-D3(BJ)": 0.5, "r²SCAN-D4": 1.0, "LC-ωPBE-D3(BJ)": 2.2}, {"member": "Ge", "note": "[Ge(C₂H₃O₂)(OH)₃(H₂O)] + C₂H₄O₂ ⇌ [Ge(C₂H₃O₂)(C₂H₄O₂)(OH)₃] + H₂O.", "ωB97M-V": -0.1, "PBE0-D3(BJ)": 0.5, "r²SCAN-D4": 0.4, "LC-ωPBE-D3(BJ)": 0.1, "CCSD(T)": -0.6}, {"member": "Zr", "note": "[Zr(C₂H₃O₂)(OH)₃(H₂O)₂] + C₂H₄O₂ ⇌ [Zr(C₂H₃O₂)₂(OH)₂(H₂O)] + 2 H₂O.", "ωB97M-V": 4.4, "PBE0-D3(BJ)": 3.1, "r²SCAN-D4": 3.4, "LC-ωPBE-D3(BJ)": 4.2, "CCSD(T)": 5.5}, {"member": "Sn", "note": "[Sn(C₂H₃O₂)(OH)₃(H₂O)₂] + C₂H₄O₂ ⇌ [Sn(C₂H₃O₂)₂(OH)₂(H₂O)₂] + H₂O.", "ωB97M-V": 1.7, "PBE0-D3(BJ)": 2.6, "r²SCAN-D4": 2.6, "LC-ωPBE-D3(BJ)": 2.2, "CCSD(T)": 1.4}, {"member": "Hf", "note": "[Hf(C₂H₃O₂)(OH)₃(H₂O)₂] + C₂H₄O₂ ⇌ [Hf(C₂H₃O₂)₂(OH)₂(H₂O)₂] + H₂O.", "ωB97M-V": 2.7, "PBE0-D3(BJ)": 1.7, "r²SCAN-D4": 2.6, "LC-ωPBE-D3(BJ)": 2.3, "CCSD(T)": 2.5}]}, {"quantity": "the product's shortest bond from the centre to that ligand, in Å", "methods_and_checks": ["B3LYP-D4 in C-PCM water, with no outer waters. Each species' form was chosen by ωB97M-V, allowing for outer waters, and so needn't be its lowest without them, or in another method."], "members": [{"member": "Si", "note": "In [Si(C₂H₃O₂)₂(OH)₂].", "B3LYP-D4": 1.667}, {"member": "Ti", "note": "In [TiO(C₂H₃O₂)₂(H₂O)₂].", "B3LYP-D4": 2.127}, {"member": "Ge", "note": "In [Ge(C₂H₃O₂)(C₂H₄O₂)(OH)₃].", "B3LYP-D4": 1.89}, {"member": "Zr", "note": "In [Zr(C₂H₃O₂)₂(OH)₂(H₂O)].", "B3LYP-D4": 2.258}, {"member": "Sn", "note": "In [Sn(C₂H₃O₂)₂(OH)₂(H₂O)₂].", "B3LYP-D4": 2.111}, {"member": "Hf", "note": "In [Hf(C₂H₃O₂)₂(OH)₂(H₂O)₂].", "B3LYP-D4": 2.185}]}]}